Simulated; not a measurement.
{"step": "Al(CH3)3* + RuCl2(CO)3* → Al(CH3)3Cl* + RuCl(CO)3*", "face": "Ru(0001)", "about": "Part of a network of reactions for the thermal atomic layer deposition of Ru on itself. The slab was cut from the crystal at rev-vdW-DF2's lattice (a = 2.711, c = 4.276 Å), and is 6.4 Å thick, with its lowest 50% of atoms held. In rev-vdW-DF2's tests of this slab with Cl, CO and an adatom, a finer k-mesh than the energies' moved an energy of adsorption by up to 0.01 eV (0.5%), a wider cell (where the site was the same) by 0.01 eV (0.6%), and more held layers by 0.07 eV (3.3%), where the percentages are of those energies' mean size.", "method": "Plane-wave PAW DFT in our DFT code. rev-vdW-DF2 made the structures and vibrations, from starts that learned potentials proposed, and r²SCAN+rVV10, optB88-vdW and RPBE are single points on those structures. optB88-vdW is close kin to rev-vdW-DF2, so their agreement shows little, and RPBE has no dispersion, so it binds large fragments too weakly. A star marks what is adsorbed. Each fragment is alone in its cell on a clean face, where a film that grows is crowded and rough. Energies are electronic, with no zero-point energy unless they say so. The slab is Ru100, with its lowest 50 atoms held, in a cell of 1.59 nm² by 25 Å, with a dipole correction. Its k-mesh is 2×2 shifted for structures and 3×3 shifted for energies, which are extrapolated from a Gaussian smearing of 0.2 eV. Each energy had a search for lower electronic states. rev-vdW-DF2's also tested for a magnet, and the other methods have spin only where it found one. Wavenumbers are with the slab held still, so by the reduced mass the stretch of a bond to one of its atoms is too low, by up to about half where that atom is much the lighter. Reactants and products are each at their lowest found, and apart, from runs that aren't among those timed here. For a metal complex that any cycle doses, a whole silane, H2, O2, O3 and N2O, that is only among the forms in which it lands from the gas. Atoms count as bonded within 1.22 times the sum of their covalent radii plus 0.1 Å, and hollows of different stacking aren't told apart.", "search": "The learned potential PET-MAD began 36 scans and 80 guesses with the bonds half made, and refined the lowest. Another learned potential climbed from 32 copies of the lowest tops. DFT tried 1 of the lowest paths, and a lower one may exist. Moves between sites and conformers are taken to be faster than the step. One calculator jumped between all these structures, which is the likely cause of any warning on its trajectory's energy.", "known_errors": ["Against 15 barriers of small molecules on Ru, Rh, Ir and NiAl, derived from measurements (three are those of functionals that match molecular beams, one of them RPBE), the mean absolute error was 0.41 eV (46% of the mean size) in rev-vdW-DF2, 0.50 (55%) in r²SCAN+rVV10, 0.35 (39%) in optB88-vdW and 0.16 (18%) in RPBE. On average rev-vdW-DF2 put the 7 from the gas 0.56 eV (77%) too low, the 5 splittings on the surface 0.29 eV (31%) too low and the 3 recombinations 0.28 eV (22%) too high. In rev-vdW-DF2, 29 differences between them of over 0.2 eV (0.87 on average) were 58% off, and 86% had the right sign. So rev-vdW-DF2 missed our pass mark (0.2 eV and 25%, with differences under 50% off and 85% right in sign). RPBE met it. Trends between faces are barely tested. No measured case had a halogen, a precursor or a large ligand, or was on Mo or a silicide.", "In all 26 whole reactions that were checked against tabulated enthalpies (of metal halides, carbonyls and RuO₄), all four methods put the way from the gaseous precursor to the film too far uphill, by a mean 1.6 to 1.9 eV a molecule (47% to 57% of the mean size). Their spread doesn't show this error, and how it's shared among the steps is unknown.", "A random 162 steps were searched again on PET-MAD alone, about three times as hard and from another seed. In rev-vdW-DF2 its top was over 0.1 eV lower (about 14% of a typical barrier) in 24, and that much higher in 11. Only 10 of the lower ones were converged saddles that lead to the products, and those were at most 0.5 eV lower.", "As a test of the program alone, VASP made r²SCAN+rVV10 single points on the same structures for 1099 steps of smaller fragments without spin. Its barriers differed from our DFT code's by a mean 0.004 eV (0.6% of their mean size), and by at most 0.03."], "outcome": "On the lowest proposed path DFT couldn't converge this step's saddle, so the barrier is only an estimate, which may be too high or too low. The top is no stationary point: DFT relaxed it with its reacting coordinates held where PET-MAD's path was highest, and with springs on any other bond within the adsorbate that was about to part. Its distances from the slab were held too, as a first relaxation slid away from that point or was otherwise unsound. ", "reaction_energy_eV": {"rev-vdW-DF2": -1.16, "r²SCAN+rVV10": -1.22, "optB88-vdW": -1.05, "RPBE": -0.97, "range": "0.25 eV, 23% of their mean size (0.17 eV without RPBE)", "signs": "agree"}, "in_rev-vdW-DF2": {"apart": {"Al(CH3)3*": "Al to 3 Ru; C to 1 Ru (×3)", "RuCl2(CO)3*": "Ru to 3 Ru; C to 1 Ru (×2); Cl to 2 Ru (×2)", "Al(CH3)3Cl*": "Al to 3 Ru; C to 2 Ru (×2); H to 1 Ru (×2); Cl to 1 Ru", "RuCl(CO)3*": "Ru to 3 Ru; C to 1 Ru (×2); C to 3 Ru; Cl to 1 Ru"}, "at_the_top": {"bonds_to_the_slab_Å": {"Al1–Ru(s)": [2.47, 2.53, 2.73], "C6–Ru(s)": [2.47], "C10–Ru(s)": [2.35], "Ru14–Ru(s)": [2.62, 2.7, 2.75], "C17–Ru(s)": [2.14], "C19–Ru(s)": [2.1], "Cl21–Ru(s)": [2.49, 2.66, 2.73], "Cl22–Ru(s)": [2.37, 2.61]}, "own_bonds_Å": {"Al1–C2": 1.99, "Al1–C6": 2.12, "Al1–C10": 2.1, "Ru14–C15": 1.92, "C15–O16": 1.16, "Ru14–C17": 1.96, "C17–O18": 1.19, "Ru14–C19": 1.98, "C19–O20": 1.19, "Ru14–Cl21": 2.63}, "bader_charge_e": -0.84, "bader_charges_e": {"Al1": 2.19, "C2": -0.7, "C6": -0.58, "C10": -0.56, "Ru14": 0.55, "C15": 0.91, "O16": -1.1, "C17": 0.72, "O18": -1.11, "C19": 0.73, "O20": -1.11, "Cl21": -0.46, "Cl22": -0.51}, "work_function_eV": {"clean": 5.29, "with_it": 5.21}, "d_band_centre_of_the_bonded_atoms_when_clean_eV": -1.46, "largest_move_of_a_slab_atom_Å": 0.12, "structure_Å": "Al1 0.00 0.00 2.05; C2 -0.29 -1.66 3.11; H3 0.03 -1.42 4.14; H4 -1.35 -1.96 3.14; H5 0.31 -2.53 2.81; C6 2.09 0.18 2.36; H7 2.45 -0.85 2.55; H8 1.68 0.57 3.32; H9 2.95 0.86 2.20; C10 -1.81 1.02 2.41; H11 -1.11 1.16 3.28; H12 -2.21 2.03 2.33; H13 -2.58 0.32 2.76; Ru14 -1.40 6.63 2.22; C15 -1.10 6.32 4.08; O16 -0.88 6.14 5.20; C17 -0.05 8.04 2.18; O18 0.59 8.81 2.81; C19 -2.93 7.88 2.19; O20 -3.60 8.52 2.94; Cl21 -3.03 4.57 2.08; Cl22 0.97 2.91 2.10; Ru(s) -1.51 0.59 0.11; Ru(s) -0.14 -1.82 0.02; Ru(s) 1.33 0.52 0.03; Ru(s) -0.10 7.65 0.08; Ru(s) -1.46 5.30 -0.04; Ru(s) -2.85 7.65 0.11; Ru(s) -2.87 2.95 -0.02; Ru(s) -4.21 5.27 0.00; Ru(s) 2.56 2.96 0.03; Ru(s) -0.10 2.94 -0.02"}}, "notes": ["Whatever has over nine atoms other than H is in a wider cell than the rest. Each energy is taken against its own cell's clean slab.", "Past the top further bonds part, to give Al(CH3)2Cl* + RuCl(CO)3* + CH3*, so the path doesn't end at the equation's products, and any backward rate follows only from detailed balance."], "notes_on_the_results": {"doubts": ["Al(CH3)3Cl* is 1.31 eV higher in rev-vdW-DF2 in the lowest pose found with no bond past the usual limit.", "RuCl(CO)3* has a ligand that touches its Ru only by another atom than the usual C, which is 2.65 Å away."]}, "run_times": ["a search for a fragment's poses with the learned potential PET-MAD (113 atoms): 1,029 s on 16 vCPUs (AMD EPYC).", "a search for a step's saddles with the learned potential PET-MAD (122 atoms): 7,879 s on 16 vCPUs (Intel Xeon).", "rev-vdW-DF2 search for a saddle and its ends in our DFT code, with the learned potential PET-MAD choosing the steps (122 atoms): 8,801 s on 16 vCPUs (AMD EPYC).", "rev-vdW-DF2 relaxation of a slab in our DFT code (100 atoms): 82 s on 16 vCPUs (AMD EPYC).", "rev-vdW-DF2 single point on a slab in our DFT code, with a search for lower electronic states, 3 runs (100 to 122 atoms): 47 to 1,889 s each on 16 vCPUs (AMD EPYC, Intel Xeon).", "r²SCAN+rVV10 single point on a slab in our DFT code, with a search for lower electronic states, 2 runs (100 to 122 atoms): 266 to 430 s each on 16 vCPUs (AMD EPYC).", "optB88-vdW single point on a slab in our DFT code, with a search for lower electronic states, 2 runs (100 to 122 atoms): 78 to 132 s each on 16 vCPUs (AMD EPYC).", "RPBE single point on a slab in our DFT code, with a search for lower electronic states, 2 runs (100 to 122 atoms): 54 to 156 s each on 16 vCPUs (AMD EPYC).", "searches for saddles and their ends with a learned potential, and not DFT (122 atoms): 35 s on one shared H100.", "rev-vdW-DF2 relaxation of a held top in our DFT code, with the learned potential PET-MAD choosing the steps (122 atoms): 473 s on 16 vCPUs (Intel Xeon).", "rev-vdW-DF2 force constants of an adsorbate by finite differences in our DFT code, 4 runs (122 atoms): 1,306 to 3,510 s each on 16 vCPUs (Intel Xeon)."]}